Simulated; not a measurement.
{"formula": "Ba2SrIn2", "space_group": "P-3m1", "property": "magnetic ground state among collinear orders", "method": {"name": "r²SCAN", "program": "dft", "known_error": "On metals with no moment on V to Ni or in an f shell in our tests, it told rightly whether a magnet has a net moment or is an antiferromagnet in 4 of 7, gave moments to 7 of 18 that have no magnetic order, and made weak magnets' moments several times too large. Its competing phases and elements may have used any of our builds. Put on one zero, their energies agreed within 0.13 meV per atom in nine of ten, but about one magnetic run in fifty ended in another state."}, "notes": ["The moments are spins alone, and a site's is that within a sphere whose radius is about 0.4 of its atom's shortest bond."], "caution": "Some of these results are doubtful; see the notes after them.", "structure": {"cell": {"a": 5.759, "c": 7.502}, "sites": [["Ba", "2d", "1/3", "2/3", 0.3382], ["Sr", "1a", 0, 0, 0], ["In", "2d", "1/3", "2/3", 0.8607]], "relaxed_in": "r²SCAN", "starting_structure": "a calculated one from the Alexandria database"}, "values": {"magnetic_order": "antiferromagnetic", "kind_of_order_is_decided_in_this_method": true, "net_moment_μB_per_formula_unit": 0.0, "site_moments_μB": {"In": [0.12, -0.12]}, "list_of_orders": [{"order": "the ground state's order", "energy_meV_per_magnetic_atom": -6.4}, {"order": "no moments", "energy_meV_per_magnetic_atom": 0}]}, "ground_state": {"method": "r²SCAN", "program": "dft", "energy_above_hull_meV_per_atom": 54}, "notes_on_the_results": {"notes": ["By their coarse meshes of k-points, the list's energies can be several meV off.", "Another structure of this formula, one from Alexandria in space group C2/m, lies 33 meV per atom below the crystal.", "Spins are opposed in all of the In–In pairs at 3.93 Å. The spins form alternating (001) layers, 2.1 to 5.4 Å apart. Only some starts reach its moments, and DFT often gives such a metal moments that the real one lacks, so this one's may not be real.", "This is the lowest state found from seven collinear starts. The list's distances and energies, per In, are from rougher runs with fewer k-points, on the structure relaxed from parallel spins. With the two compared states relaxed and with the full k-points, this state lies 6.7 meV per In below the state without moments."]}}